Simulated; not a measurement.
{"formula": "Pr5Ru19P12", "space_group": "P-62m", "property": "orbital make-up of the electronic states", "method": {"name": "r²SCAN, with Löwdin's projections of the states", "program": "our DFT code", "known_error": "In our tests on 61 crystals, our DFT code and VASP agreed within 0.05 eV on a centre and 1 point on a share nine times in ten, but another choice of orbitals often changes a share by 10 to 60% of itself, and typically moves a centre by 0.1 eV, or by 0.3 for an early metal's d and 0.7 for a metal's p."}, "notes": ["Our DFT code projects the states on free atoms' orbitals, made orthogonal by Löwdin's method, and our own script averages over energy, so counts and shares are approximate.", "A shell's centre is the mean energy of the middle 80% of its filled states, over all its element's atoms, and its marks are the means around their 10% and 90% points. Its count includes its share of the bonds, so a formally empty shell has one too.", "Energies are from the Fermi level, and states are counted down to −12 eV, or −17 for Pr 5d and P 3p. A shell may have gaps between its marks, so its centre is a mean and needn't be a level. Weight in a distant band can pull a mark far out, and the centre too.", "Densities of states are of both spins, and are converged to about 5%, except beside narrow peaks and in dips. Those at the Fermi level are averaged over about 0.1 eV, so beside a steep edge they take in its tail.", "The rest of the states lies in shells that aren't named, such as most elements' outer s, or in no orbital, as between the atoms. Most metals' empty p shells aren't projected on, so their neighbours' counts and shares take in part of that weight.", "The d shell of Pr is wide enough to take in part of the neighbours' states, so its weight in the filled states and at the Fermi level can be too high.", "The remaining notes are on the crystal's structure and ground state.", "Pr is calculated as trivalent, with its 4f electrons held in the core, so their moment and levels are left out. Its PAW file is pslibrary's, regenerated with an added f projector that was set by agreement with VASP."], "structure": {"cell": {"a": 12.581, "c": 4.013}, "sites": [["Pr", "2c", "1/3", "2/3", 0], ["Pr", "3g", 0.1843, 0, 0.5], ["Ru", "1a", 0, 0, 0], ["Ru", "3f", 0.5551, 0, 0], ["Ru", "3g", 0.7145, 0, 0.5], ["Ru", "6j", 0.1845, 0.8057, 0], ["Ru", "6k", 0.1238, 0.4917, 0.5], ["P", "3f", 0.3761, 0, 0], ["P", "3f", 0.8114, 0, 0], ["P", "6k", 0.1711, 0.6959, 0.5]], "relaxed_in": "r²SCAN", "starting_structure": "a calculated one from the Materials Project"}, "values": {"filled_shells": {"Pr 5d": {"electrons_per_atom": 2.3, "centre_eV": -2.78, "lower_mark_eV": null, "upper_mark_eV": -0.5}, "Ru 4d": {"electrons_per_atom": 7.4, "centre_eV": -2.54, "lower_mark_eV": -5.7, "upper_mark_eV": -0.6}, "P 3p": {"electrons_per_atom": 3.3, "centre_eV": -4.92, "lower_mark_eV": -6.4, "upper_mark_eV": -2.0}}, "states_at_the_fermi_level_per_eV_per_atom": 0.45, "mean_states_per_eV_per_atom_in_ranges_from_the_fermi_level": {"−1.5 to 0 eV": 1.06, "−0.3 to 0 eV": 0.77, "0 to 0.3 eV": 0.4, "0 to 1.5 eV": 0.39}, "shares_at_the_fermi_level_percent": {"Ru 4d": 71, "Pr 5d": 12, "P 3p": 9, "the rest": 8}, "states_at_the_fermi_level_per_eV_per_atom_of_its_element": {"Pr 5d": 0.38, "Ru 4d": 0.61, "P 3p": 0.13}}, "ground_state": {"method": "r²SCAN", "program": "our DFT code", "energy_above_hull_meV_per_atom": 0, "magnetic_order_without_4f_moments": "none"}, "notes_on_the_results": {"notes": ["Part of Pr 5d lies far down, among the s bands, which pull its lower mark down to −8.2 eV, so that isn't given as a value.", "Within 1.5 eV of the Fermi level the density of states, per eV and atom and averaged over about 0.1 eV, is highest (1.40) at −1.45 eV. It stays above half of that from −2.33 to −0.12 eV, which reaches beyond those 1.5 eV. Within 1.5 eV of the Fermi level it is lowest (0.20) at +0.90 eV."]}, "run_times": {"this_property": ["Our DFT code, r²SCAN single point with density of states (36 atoms, 144 k-points, 576-point k-mesh for the density of states): 4.2 min on 16 vCPUs (AMD EPYC)."]}}